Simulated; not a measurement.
{"formula": "K3GdF6", "space_group": "P2_1/c", "property": "the optical frequencies, with the atoms that move in each", "method": {"name": "lattice dynamics at Γ, starting from the crystal as relaxed in revPBE", "program": "our DFT code", "run_in": "revPBE", "as_run": ["Our DFT code calculated the vibrations at Γ by perturbation theory in revPBE, for the relaxed crystal, in its magnetic order."], "in_general": "The harmonic frequencies at the zone centre of the primitive cell are calculated in the ground state's own method and magnetic order, for a metal or an insulator. They leave out the longitudinal shift, anharmonicity and the rest of the zone, so they can't show that a crystal is stable. Against 15 or more crystals' measurements, r²SCAN's and HSE06's highest frequency was typically 2 or 3% off, more if soft. Our DFT code gives the force constants, or VASP the forces on displaced atoms, from which our own scripts take them. The scripts impose the crystal's symmetry and the acoustic sum rule, and find the modes."}, "notes": ["Our DFT code calculated the vibrations at Γ by perturbation theory in revPBE, for the relaxed crystal, in its magnetic order."], "structure": {"cell": {"a": 6.587, "b": 6.805, "c": 11.5, "beta": 124.35}, "sites": [["K", "2a", 0, 0, 0], ["K", "4e", 0.2277, 0.0454, 0.7409], ["Gd", "2d", 0.5, 0, 0.5], ["F", "4e", 0.1727, 0.1752, 0.4533], ["F", "4e", 0.2563, 0.7311, 0.424], ["F", "4e", 0.3937, 0.0657, 0.2798]], "relaxed_in": "revPBE", "starting_structure": "a calculated one from the Materials Project"}, "values": {"lowest_optical_vibration_at_Γ_in_cm⁻¹": 21, "highest_vibration_at_Γ_without_the_longitudinal_shift_in_cm⁻¹": 421}, "notes_on_the_results": {"notes": ["Optical vibrations at Γ in cm⁻¹, each with the element that has the largest share of its kinetic energy: 21 (53% F), 32 (44% F), 32 (62% F), 51 (82% F), 53 (77% F), 62 (37% F), 64 (43% K), 67 (52% K), 78 (83% K), 80 (82% K), 83 (51% F), 84 (72% F), 87 (94% K), 87 (61% F), 88 (78% F), 92 (74% K), 93 (84% K), 103 (89% K), 104 (63% K), 109 (74% F), 112 (52% F), 119 (84% K), 121 (74% K), 121 (87% K), 127 (51% F), 127 (61% F), 131 (58% F), 132 (60% F), 133 (44% F), 136 (56% K), 138 (46% F), 141 (58% K), 156 (74% F), 157 (76% F), 163 (70% F), 170 (96% F), 174 (62% F), 188 (60% F), 190 (99% F), 191 (91% F), 193 (73% F), 197 (99% F), 200 (96% F), 203 (84% F), 217 (99% F), 301 (85% F), 306 (83% F), 308 (84% F), 314 (100% F), 321 (82% F), 322 (100% F), 324 (100% F), 325 (83% F), 339 (80% F), 349 (99% F), 419 (100% F), 421 (100% F). In a polar crystal these are the transverse frequencies.", "Each element's frequency in cm⁻¹, if one of its atoms moved in every primitive cell, all in step, with the other atoms held, as a root mean square over sites and directions: K 110, Gd 158 and F 223. The root mean square of all the frequencies at Γ, with the three acoustic ones as zero, is 189 cm⁻¹."]}, "run_times": {"this_calculation": ["Our DFT code, revPBE DFPT Γ-point phonons with their ground state (20 atoms, 24 k-points, spin-polarised): 4.6 min on 16 vCPUs (AMD EPYC)."]}}